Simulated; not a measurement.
{"formula": "Bi12TiO20", "space_group": "I23", "property": "point defect", "of": {"defect": "Ti vacancy"}, "method": {"name": "HSE06 supercell at one k-point, with the atoms held where r²SCAN left them after a search in PBEsol, and corrected for its size", "program": "VASP 6.6.1, with our DFT code for the band gap and the permittivities, and pydefect 0.10.1 for the correction", "known_error": "This sort of defect wasn't checked systematically, but donors' levels deeper than 0.1 eV were 0.3 eV from measured ones on average, and anion vacancies' 0.5 eV."}, "notes": ["At a charge of −2 or above, the vacancy's holes can bond the anions around it in many ways. So further starting structures brought those anions together, or moved one towards the empty site. The most promising new structures, if any, were also relaxed in r²SCAN, and count where it finds them clearly lower. A still lower one isn't ruled out.", "In such a compound of Bi and Ti, HSE06's gap may be too wide as well as too narrow, and the levels' depths err with it.", "The remaining notes are on the crystal's structure and ground state.", "With spin–orbit coupling a gap in r²SCAN is usually too narrow, so it needn't be nearer the real one than the gap without."], "caution": "Some of these results are doubtful; see the notes after them.", "values": {"host_band_gap_eV": 3.53, "stable_charges": [2, 1, -4], "further_charges_may_be_stable": true, "transition_levels": [{"charges": "+2/+1", "above_valence_band_eV": 0.36, "below_conduction_band_eV": 3.17}, {"charges": "+1/-4", "above_valence_band_eV": 1.4, "below_conduction_band_eV": 2.13}]}, "structure": {"cell": {"a": 10.216}, "sites": [["Bi", "24f", 0.0159, 0.1769, 0.3189], ["Ti", "2a", 0, 0, 0], ["O", "8c", 0.1932, 0.1932, 0.1932], ["O", "8c", 0.3967, 0.3967, 0.3967], ["O", "24f", 0.0125, 0.3667, 0.7479]], "relaxed_in": "r²SCAN", "starting_structure": "a calculated one from the Materials Project"}, "ground_state": {"method": "r²SCAN", "program": "our DFT code", "energy_above_hull_meV_per_atom": 0, "magnetic_order": "none"}, "notes_on_the_results": {"notes": ["Charges from +2 to −4 were calculated, in a supercell of 66 atoms whose images lie 10.2 Å apart. There, at one mean-value k-point, away from Γ, VASP relaxed 34 defect structures with PBEsol, and then, with r²SCAN, the best at each charge that the defect held. A relaxation stops, often at its first step in the second functional, once it is predicted to gain under 4 meV more in the first or 8 meV in the second, and that gain is counted. One that runs out of steps may have up to 50 meV left. The size correction (after Kumagai and Oba) uses a static permittivity of 42.", "VASP then ran HSE06 on six of the defect's structures and on the perfect cell, with the atoms held. Those are the states that were stable in r²SCAN or might become so. The valence-band top is the perfect cell's highest level, moved by r²SCAN's step from its k-point to the true top, and the gap of 3.5 eV is HSE06's by our DFT code. These values leave out spin–orbit coupling, which narrows the ground state's gap by 0.29 eV.", "A hybrid can put a charge's structures and spins in another order than r²SCAN does, and tends to favour bonds between anions. So any other one that r²SCAN had relaxed was to be repeated too, if by r²SCAN's differences of energy it would come within 0.2 eV of being stable in HSE06, within 0.5 eV at a charge that HSE06 hadn't yet run, or within 0.8 eV where it has more such bonds than r²SCAN's choice. That added three runs, at a charge of +2 and 0. By those, the charge of +2 comes out stable too.", "As the Fermi level rises through the gap, the defect's charge goes from +2 to +1, then −4. (+2/+1) lies 0.36 eV above the valence-band top and 3.17 eV below the conduction-band bottom. (+1/−4) lies 1.40 eV above the valence-band top and 2.13 eV below the conduction-band bottom. It takes more than one electron at once (negative U), and there the charge 0 lies 0.02 eV higher, −1 lies 0.00 eV higher, −2 lies 0.66 eV higher and −3 lies 0.77 eV higher.", "Counting from the valence-band top, the study from r²SCAN's energies, in the same gap, has (+1/−4) at 1.28 eV.", "At a charge of −4, its 4 nearest O (at first 1.83 Å away) move about 0.65 Å outwards. At a charge of +1, with one unpaired electron and 94% of the atoms' spin on three O, one O atom nearby moves 1.7 Å, into the empty site, and then has 2 O at 1.37 Å. At a charge of +2, one O atom nearby moves 1.9 Å, into the empty site, and then has 3 O at 1.48 Å.", "At a charge of +1, HSE06 leaves a force of 1.6 eV/Å, net of any in the perfect cell, on an atom, so that state might gain up to some tenths of an eV by relaxing.", "At a charge of +2 it has in effect become O on Ti's site beside a vacancy of O. No barrier to that change was calculated, so a plain vacancy may persist, with other levels. Only the nearest neighbours are listed, so longer bonds may be left out.", "The remaining notes are on the crystal's structure and ground state.", "The ground state's band edges weren't searched for again with spin–orbit coupling, so its gap with that may be too wide.", "Without spin–orbit coupling, a wide gap in r²SCAN of an oxide of Bi is typically within about 10% of the measured edge of absorption."]}, "run_times": {"this_property": ["Our DFT code, r²SCAN single point (33 atoms, 5×5×5 k-mesh): 18 s on 16 vCPUs (AMD EPYC).", "Our DFT code, HSE06 single point with band energies (33 atoms, 3×3×3 k-mesh, bands at 2 k-points): 2.4 min on 16 vCPUs (AMD EPYC).", "Our DFT code, r²SCAN single point with band energies (33 atoms, 32 k-points, bands at 4 k-points): 29 s on 4 vCPUs (AMD EPYC).", "Our DFT code, r²SCAN DFPT Γ-point phonons, permittivity and Born charges with their ground state (33 atoms, 3×3×3 k-mesh, further k-points of its own for the field's response): 3.2 min on 16 vCPUs (AMD EPYC).", "pydefect, finite-size charge corrections, 41 runs: 2 to 8 s each on 4 vCPUs, summing to 1.9 min.", "Its runs, timed or not, include those on the perfect crystal, and the semilocal search for the defect's structures."]}}